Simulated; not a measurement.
{"formula": "Sr2Au2Ga3", "space_group": "C2/m", "property": "electric field gradients and quadrupole couplings", "method": {"name": "r²SCAN", "program": "dft", "known_error": "These runs use's own PAW data, which differ from the ground state's."}, "notes": ["The gradients are for atoms at rest. Vzz is the tensor's principal value of largest size. A coupling is the size of eQVzz/h, for the isotope's tabulated quadrupole moment Q (Stone, IAEA, INDC(NDS)-0833, 2021). A site's number counts its element's sites in the structure's order.", "Spin–orbit coupling is left out, which can move the gradients at and beside Au. In our tests it moved some heavy elements' by next to nothing, and Bi's in Bi₂Se₃ by over half."], "caution": "Some of these results are doubtful; see the notes after them.", "structure": {"cell": {"a": 11.683, "b": 4.416, "c": 6.798, "beta": 100.54}, "sites": [["Sr", "4i", 0.324, 0, 0.269], ["Au", "4i", 0.4018, 0, 0.8058], ["Ga", "2a", 0, 0, 0], ["Ga", "4i", 0.0676, 0, 0.3797]], "relaxed_in": "r²SCAN", "starting_structure": "a calculated one from the Alexandria database"}, "values": {"sites": {"Sr": {"Vzz_1e21_V_per_m2": -3.21, "asymmetry": 0.15, "isotope": "87Sr", "quadrupole_coupling_size_MHz": 23.7, "highest_NQR_line_MHz": 3.94}, "Au": {"Vzz_1e21_V_per_m2": 23.4, "asymmetry": 1.0, "isotope": "197Au", "quadrupole_coupling_size_MHz": 310, "highest_NQR_line_MHz": 179}, "Ga1": {"Vzz_1e21_V_per_m2": 6.52, "asymmetry": 0.26, "isotope": "69Ga", "quadrupole_coupling_size_MHz": 27.0, "highest_NQR_line_MHz": 13.6}, "Ga2": {"Vzz_1e21_V_per_m2": 3.09, "asymmetry": 0.44, "isotope": "69Ga", "quadrupole_coupling_size_MHz": 12.8, "highest_NQR_line_MHz": 6.59}}}, "ground_state": {"method": "r²SCAN", "program": "dft", "energy_above_hull_meV_per_atom": 83, "magnetic_order": "none"}, "notes_on_the_results": {"notes": ["By Löwdin's projections in the DFT code, Au's d orbitals hold 9.61 electrons, and dxy + dx²−y² − (dxz + dyz)/2 − dz² is −0.07, with z along the axis of Vzz. These counts move charge from anions to cations, so they compare only between sites with like neighbours, and to about 0.03 electron. A positive imbalance makes Vzz more positive, but uneven p orbitals, which aren't counted, often outweigh it.", "The gradient at Au is less sure than the known error says. Those of linear gold(I) were 11 to 38% too small, and those of square-planar gold(III) up to 1.9 mm/s off, most of all where the measured one is near zero.", "At Sr, Ga1 and Ga2, a coarser mesh of k-points may change the gradient by up to a quarter, or by 0.04 × 10²¹ V/m² where it is small.", "Where the asymmetry is near 1, Vzz's sign and axis say little."]}, "run_times": {"this_property": ["r²SCAN single point with electric field gradients (7 atoms, 2,400 k-points): 21 s on 16 vCPUs (Intel Xeon).", "r²SCAN single point with electric field gradients on a coarser k-mesh as a check (7 atoms, 1,296 k-points): 1.8 min on 4 vCPUs (Intel Xeon).", "r²SCAN single point (7 atoms, 576 k-points): 17 s on 16 vCPUs (Intel Xeon).", "Together these used 17 vCPU-minutes."]}}